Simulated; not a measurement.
{"property": "capture of carriers at a defect's level", "host": "4H-SiC", "formula": "SiC", "space_group": "P6_3mc", "defect": "As on a site of Si next to an interstitial C", "symbol": "As_Si–C_i", "level": "(+3/+2)", "lies_on": "the hexagonal site of Si", "method": "Every value is calculated by DFT, and not measured, in our plane-wave PAW DFT code. Each is under its method's name: the screened hybrid HSE06; DD-r²SCAN, which is r²SCAN with a share of 1/ε∞ = 0.151 of unscreened exact exchange; the middle-range hybrid HISS; or plain r²SCAN, whose gap is too narrow. The cell has 160 sites, on r²SCAN's lattice, with a shifted 2×2×2 k-mesh and smooth cutoffs centred on 390 eV (HSE06, DD-r²SCAN, HISS and r²SCAN). Each charge's start came from a search of many sites, shapes and spins in r²SCAN and HSE06, on an earlier build. HSE06 relaxed those starts. To find two states that a downhill path joins, one charge's structure is then given the other charge and relaxed. Each method relaxed both states at those spins, and followed each along the line through the minima, with closed shells kept unpolarised. Lower electronic states were searched for at both minima's structures, and not at the other points. The points take a looser SCF tolerance than the default, which moved a test's energy by under 0.2 meV. Where the carrier leaves its orbital on the defect, the difference of the two curves is extended as a straight line. Levels have Kumagai and Oba's correction (Phys. Rev. B 89, 195205), and count from that method's own band edges. The ions beyond the cell are added, as a second vibration that a point charge displaces, to the relaxation energies, Huang–Rhys factors, light, barriers and cross-sections. Cross-sections follow Alkauskas, Yan and Van de Walle (Phys. Rev. B 90, 075202), on each method's anharmonic curves. All take HSE06's electron–phonon coupling with the bands within 26 meV of the edge, uncorrected for the cell's charge, and a point charge's Sommerfeld factor at HSE06's harmonic mean mass. That analysis is by our own code. There is no spin–orbit coupling, dispersion term, vibrational entropy or narrowing of the gap by vibrations.", "lab_check": {"result": "This kind missed most of the marks that were set before it was compared with measurements. Only its levels passed. The figures are HSE06's, mostly for Si, Ge and GaN, and no gate oxide or silicon nitride was checked.", "levels": "Passed in HSE06 and DD-r²SCAN, and missed in the other two. 55 of 57 were found, and missed by 0.13 eV on average (10% of the gap), and by up to 0.67. DD-r²SCAN's missed by 0.13, HISS's by 0.18 and r²SCAN's by 0.28. Differences within a host missed by 0.14 eV, which is 90% of their mean size, though those over 0.2 eV had the right sign in 93% of pairs. The only three in oxides (Ga₂O₃ and ZnO) were all about 0.4 eV too shallow (34 to 71% of their depth). HSE06's gaps of GaN and AlN are 8% too narrow, and the other hybrids' 5 to 16% too wide. Oxides' gaps may be further off.", "relaxation_energies": "Missed. 20 were too large by 0.17 eV on average (53% of the measured mean), as an offset and not a factor, and the other hybrids' were larger still. In GaN about 0.07 eV of that comes from how the measured ones are defined. Changes within a host were good to 28%, and those over 0.1 eV had the right sign in 96% of pairs. Ten phonon energies were 37% too low, largely as they leave out the ions beyond the cell.", "light": "Missed. All 16 energies were too low, by 0.45 eV on average (17%; DD-r²SCAN's missed by 12% and HISS's by 11%) and by up to 1.3 in ZnO, though changes over 0.2 eV within a host all had the right sign. Ten widths in GaN were within 11% on average, but their order was unreliable.", "cross_sections": "Missed badly. 30 of 44 got a value. The 16 that release under three times their relaxation energy were off by a median factor of 10, and by up to 10⁵. The other 14 were off by a median factor of about 6,000, and by up to 10¹⁰ or more, nearly all too low, as were all 7 at attractive centres.", "barriers": "Missed. The cross-sections' own had a value for only 11, which missed by 0.02 eV on average, or as much as their size. Of the 16 classical barriers on the curves, 8 were under 0.1 eV, and the rest were 0.12 to 2.3 eV. So a high barrier or a small cross-section here doesn't show that the real capture is slow."}, "known_error": "A random sample, of 69 levels of 25 defects, was repeated in HSE06 in a cell about twice as large, at one k-point. In gaps over 2 eV the levels moved by 0.3% of the gap on average, the relaxation energies by 1.5% of their mean and the barriers by 5% of theirs. In narrower gaps those were 1.3%, 7% and 27%, the last mostly in a few cases. Cross-sections typically moved under twofold, but at worst by over 10⁵ (in Ge). By the later, fuller set of those repeats, about one in nine distances between the minima, and one in seven Huang–Rhys factors, moved by 10% or more. Searching 26 crossings in all coordinates changed their barriers by about 20% of their mean, and lowered 5 by over 0.1 eV. In a small cell, VASP's HSE06 repeated 172 sums of the two relaxation energies to 0.3% of their mean in the wider gaps, and to 0.5% in the narrower. In one more it ended in another electronic state, and was 55% higher. A barrier that rests on an extended curve is rough. Searching 61 defects again, with three times the random moves, found a lower state at 7 of their 183 stable charges (4%).", "definitions": "Q is the mass-weighted distance along the straight line from the higher charge's minimum (x = 0) to the lower's (x = 1). A charge's relaxation energy is its energy at the other's structure above its own minimum. Its phonon energy is from the cell's curvature along Q about that minimum, and its Huang–Rhys factor counts the phonons in its relaxation. A barrier on the curves is the least classical energy at which the two states meet, with the carrier at its band's edge. Tunnelling or a crossing off the line can make a real activation energy far lower, and a repulsive centre's field adds to it. Marcus's is (released − λ)²/4λ, for the mean relaxation energy λ, where the two are within twofold. A capture is inverted if it releases more than the final charge's relaxation energy. Light's energies are vertical ones, between the level and that band's edge. They're given where they lie in the gap and both charges keep the carrier on the defect, and don't show that it glows. A width is at half height, for a Gaussian. It takes one vibration along the line for all those in the cell, and so is narrower than they would give wherever soft and stiff ones both take part. A cross-section is for direct capture by many phonons alone, into one final structure, and is the coefficient over √(3kT/m), with the density-of-states mass. It leaves out capture through excited or hydrogen-like states, other vibrations, Auger capture and light, so a real one can be far larger. The carrier is taken to be in its band, though many oxides trap holes by themselves. A host's atom between the sites, with an empty site beside it, has sometimes just swung aside by about 1 Å, with its bonds whole. A small v is a vacancy.", "notes_with_values_in_HSE06_unless_they_name_another_method": ["Some of these results are doubtful; see the notes after them."], "band_gap_eV": {"HSE06": 3.14, "DD-r²SCAN": 3.5, "HISS": 3.68, "r²SCAN": 2.61}, "level_above_valence_band_eV": {"HSE06": 0.72, "DD-r²SCAN": 0.78, "HISS": 0.87, "r²SCAN": 0.36}, "distance_between_the_minima_u½Å": {"HSE06": 0.95, "DD-r²SCAN": 0.93, "HISS": 1.01, "r²SCAN": 0.9}, "longest_move_of_an_atom_Å": {"HSE06": 0.11, "DD-r²SCAN": 0.11, "HISS": 0.12, "r²SCAN": 0.1}, "part_of_each_relaxation_energy_from_ions_beyond_the_cell_eV": 0.09, "states": [{"charge": 3, "net_spin_μB": 0, "structure_in_HSE06": "One C lies 0.81 Å from a 4-fold site of Si, with 2 C at 1.43 to 1.46 Å and 1 Si at 1.75 Å. One As lies on a 4-fold site of Si, with 4 C at 1.93 to 2.10 Å. Those two atoms are 3.11 Å apart. Of the host's other atoms, these have drawn together: Si–Si from 3.08 to 2.49 Å, Si–Si from 3.08 to 2.49 Å and Si–C from 3.15 to 2.10 Å. Of the host's other atoms, these have drawn apart: Si–C from 1.89 to 2.80 Å.", "relaxation_energy_eV": {"HSE06": 0.44, "DD-r²SCAN": 0.45, "HISS": 0.5, "r²SCAN": 0.4}, "phonon_energy_meV": {"HSE06": 58, "DD-r²SCAN": 60, "HISS": 59, "r²SCAN": 58}, "Huang_Rhys_factor": {"HSE06": 6.8, "DD-r²SCAN": 6.7, "HISS": 7.6, "r²SCAN": 6.1}}, {"charge": 2, "net_spin_μB": 1, "structure_in_HSE06": "One C lies 0.86 Å from a 4-fold site of Si, with 2 C at 1.47 to 1.52 Å and 1 Si at 1.71 Å. One As lies on a 4-fold site of Si, with 4 C at 1.94 to 2.05 Å. Those two atoms are 3.09 Å apart. Of the host's other atoms, these have drawn together: Si–Si from 3.08 to 2.55 Å and Si–Si from 3.08 to 2.55 Å. Of the host's other atoms, these have drawn apart: Si–C from 1.89 to 2.77 Å.", "relaxation_energy_eV": {"HSE06": 0.42, "DD-r²SCAN": 0.43, "HISS": 0.47, "r²SCAN": 0.39}, "phonon_energy_meV": {"HSE06": 55, "DD-r²SCAN": 57, "HISS": 56, "r²SCAN": 56}, "Huang_Rhys_factor": {"HSE06": 6.7, "DD-r²SCAN": 6.7, "HISS": 7.6, "r²SCAN": 6.1}}], "electron_capture": {"reaction": "As_Si–C_i(+3) + e⁻ → As_Si–C_i(+2)", "centre": "attractive", "energy_released_eV": {"HSE06": 2.43, "DD-r²SCAN": 2.72, "HISS": 2.81, "r²SCAN": 2.24}, "barrier_rests_on_an_extended_curve_in": "r²SCAN", "barrier_on_the_curves_eV": {"HSE06": "over 2.5", "DD-r²SCAN": "over 2.5", "HISS": "over 2.5", "r²SCAN": "over 2.5"}, "Marcus's_barrier_eV": {"HSE06": 2.34, "DD-r²SCAN": "over 2.5", "HISS": "over 2.5", "r²SCAN": 2.17}, "emitted_light_eV": {"HSE06": 2.01, "DD-r²SCAN": 2.29, "HISS": 2.34, "r²SCAN": 1.86}, "its_width_at_0_K_eV": {"HSE06": 0.4, "DD-r²SCAN": 0.41, "HISS": 0.42, "r²SCAN": 0.39}, "absorbed_light_that_frees_the_carrier_eV": {"HSE06": 2.86, "DD-r²SCAN": 3.17, "HISS": 3.3}, "doubts_on_the_cross_section": "In HSE06 the capture releases over three times its relaxation energy, where one vibration gives far too little, and other routes usually take over. An attractive centre often captures much faster through its hydrogen-like states.", "direct_multiphonon_cross_section_at_300_K_cm²": {"HSE06": "under 1e-24", "DD-r²SCAN": "under 1e-24", "HISS": "under 1e-24", "r²SCAN": "under 1e-24"}, "in_HSE06": {"coupling_eV_per_u½Å": 0.036, "coupling_taken_at": "As_Si–C_i(+2)", "Sommerfeld_factor_at_300_K": 28.0}}, "hole_capture": {"reaction": "As_Si–C_i(+2) + h⁺ → As_Si–C_i(+3)", "centre": "repulsive", "energy_released_eV": {"HSE06": 0.72, "DD-r²SCAN": 0.78, "HISS": 0.87, "r²SCAN": 0.36}, "barrier_on_the_curves_eV": {"HSE06": 0.04, "DD-r²SCAN": 0.06, "HISS": 0.07, "r²SCAN": 0.0}, "Marcus's_barrier_eV": {"HSE06": 0.05, "DD-r²SCAN": 0.07, "HISS": 0.08, "r²SCAN": 0.0}, "emitted_light_eV": {"HSE06": 0.28, "DD-r²SCAN": 0.33}, "absorbed_light_that_frees_the_carrier_eV": {"HSE06": 1.13, "DD-r²SCAN": 1.21, "HISS": 1.35, "r²SCAN": 0.75}, "doubts_on_the_cross_section": "A point charge overstates the repulsion of so heavy or weakly screened a carrier.", "direct_multiphonon_cross_section_at_300_K_cm²": {"HSE06": 1.1e-20, "DD-r²SCAN": 8e-21, "HISS": 7.2e-21, "r²SCAN": 2e-20}, "its_range_among_the_hybrids_in_decades": 0.2, "in_HSE06": {"coupling_eV_per_u½Å": 0.017, "coupling_taken_at": "As_Si–C_i(+3)", "Sommerfeld_factor_at_300_K": 2.2e-05, "coefficient_at_300_K_cm³_per_s": 1e-13, "cross_section_cm²": {"150 K": 3.9e-22, "450 K": 5.8e-20}, "its_activation_energy_near_300_K_eV": 0.11}}, "agreement_between_methods": {"the_level_lies": {"in the gap's lower half": "HSE06, DD-r²SCAN, HISS and r²SCAN"}, "the_lower_barrier_on_the_curves_is": {"the hole's": "HSE06, DD-r²SCAN, HISS and r²SCAN"}, "the_electron's_capture_is": {"inverted": "HSE06, DD-r²SCAN, HISS and r²SCAN"}, "the_hole's_capture_is": {"inverted": "HSE06, DD-r²SCAN and HISS", "not inverted": "r²SCAN"}, "range_of_λ_among_the_hybrids_as_percent_of_its_mean": 13}, "atoms_in_HSE06": {"orbital_that_takes_the_carrier": "By Löwdin's projections at x = 0.5 and one k-point, which can make like atoms differ, it has 50% on C1 (mostly p) and 6% on C3 (mostly p), and 4% on the half of the atoms that is furthest from the defect.", "bonds_and_near_distances_that_change_most_Å_from_+3_to_+2": ["Si1–C7 2.101 → 2.256", "Si1–Si2 2.485 → 2.550", "Si3–Si1 2.486 → 2.551", "C1–C3 1.459 → 1.521", "C7–Si4 2.086 → 2.031", "C2–As1 2.103 → 2.051"], "columns": "atom | place at x = 0, in Å from the defect's middle | move to x = 1, in Å | moments at x = 0 and 1, in μB | Bader charges likewise", "nearest_atoms": ["C1 | -1.04 -0.60 -0.99 | -0.03 -0.01 0.05 | 0.00 0.43 | -0.73 -0.95", "As1 | 1.04 0.60 0.99 | -0.02 -0.01 0.01 | 0.00 0.01 | 1.30 1.31", "C2 | -0.70 -0.41 0.38 | 0.01 0.00 0.09 | 0.00 0.06 | -1.36 -1.52", "C3 | -2.07 -1.20 -1.83 | -0.04 -0.02 -0.03 | 0.00 0.07 | -1.82 -2.00", "Si1 | -0.05 -0.03 -2.31 | -0.01 -0.01 0.11 | 0.00 0.05 | 2.93 2.90", "C4 | 2.65 -0.29 0.41 | -0.01 0.00 0.00 | 0.00 0.00 | -2.33 -2.34", "C5 | 1.07 2.44 0.42 | 0.00 -0.01 0.00 | 0.00 0.00 | -2.33 -2.34", "C6 | 1.06 0.61 2.95 | 0.00 0.00 0.01 | 0.00 0.00 | -2.31 -2.32", "C7 | -0.40 -0.23 -4.37 | -0.01 -0.01 -0.05 | 0.00 0.00 | -2.86 -2.84", "Si2 | -0.44 1.70 -4.05 | 0.01 -0.03 0.00 | 0.00 0.01 | 2.88 2.88", "Si3 | 1.25 -1.23 -4.05 | -0.02 0.02 0.00 | 0.00 0.01 | 2.88 2.88", "Si4 | -0.44 -0.25 -6.46 | -0.01 0.00 0.01 | 0.00 0.00 | 2.80 2.81"]}, "curves_in_HSE06": {"columns": "x | Q in u½Å | the cell's energy in eV above its own minimum, of As_Si–C_i(+3) | of As_Si–C_i(+2). Brackets mark a point that the curve leaves out, as one charge's electrons are changing their state there or before it, and a dash one that wasn't obtained.", "points": ["-2.46 | -2.35 | 2.631 | 4.312", "-1.86 | -1.77 | 1.422 | 2.845", "-1.25 | -1.20 | 0.617 | 1.721", "-0.63 | -0.60 | 0.148 | 0.880", "0.00 | 0.00 | 0.000 | 0.329", "0.25 | 0.24 | 0.022 | 0.185", "0.50 | 0.48 | 0.089 | 0.082", "0.75 | 0.72 | 0.198 | 0.020", "1.00 | 0.95 | 0.348 | 0.000", "1.65 | 1.58 | 0.927 | 0.140", "2.35 | 2.24 | 1.831 | 0.602", "3.06 | 2.92 | 3.022 | 1.403", "3.79 | 3.62 | (4.509) | 2.602"]}, "host_crystal": {"primitive_cell_Å": ["3.0779 0.0000 0.0000", "-1.5390 2.6655 0.0000", "0.0000 0.0000 10.0772"], "supercell_matrix": [[0, 4, 0], [2, -1, -1], [-5, -2, 0]], "nearest_image_Å": 12.3, "means_over_directions_in_r²SCAN": {"optical_permittivity": 6.64, "static_permittivity": 10.0, "mean_longitudinal_optical_phonon_meV": 121}, "masses_of_one_band_and_valley_in_HSE06": {"electron": {"density_of_states": 0.35, "harmonic_mean": 0.34}, "hole": {"density_of_states": 1.6, "harmonic_mean": 0.68}}}, "notes_on_the_results": {"notes_with_values_in_HSE06_unless_they_name_another_method": ["This As_Si–C_i(+2) lies 0.33 eV above the lowest that was found at that charge, and so is metastable. The level between the two charges' lowest states is at 0.38 eV from the valence band's edge.", "In the search for starts this pair at +3 and +2 lay above its separated parts at every Fermi level, so there it isn't bound, and would last only while they can't move."]}, "run_times": ["HSE06 relaxation and search for lower electronic states in our DFT code, 4 runs (161 atoms): 22 to 36 s each on one H100.", "HSE06 in our DFT code: both charges' relaxations, the points of both curves, and the searches for lower electronic states (161 atoms): 176 s on one H100.", "HSE06 relaxation of the perfect supercell, and band edges in the primitive cell, in our DFT code (160 atoms): 12 s on one H200.", "HSE06 electron–phonon couplings with the band edges in our DFT code (161 atoms): 124 s on one H100.", "DD-r²SCAN in our DFT code: both charges' relaxations, the points of both curves, and the searches for lower electronic states (161 atoms): 203 s on one H100.", "DD-r²SCAN relaxation of the perfect supercell, and band edges in the primitive cell, in our DFT code (160 atoms): 15 s on one H100.", "HISS in our DFT code: both charges' relaxations, the points of both curves, and the searches for lower electronic states (161 atoms): 293 s on one H100.", "HISS relaxation of the perfect supercell, and band edges in the primitive cell, in our DFT code (160 atoms): 33 s on one H200.", "r²SCAN in our DFT code: both charges' relaxations, the points of both curves, and the searches for lower electronic states (161 atoms): 870 s on 32 vCPUs (Intel Xeon 6975P-C).", "r²SCAN relaxation of the perfect supercell, and band edges in the primitive cell, in our DFT code (160 atoms): 17 s on 32 vCPUs (AMD EPYC)."]}